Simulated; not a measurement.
{"formula": "C23H15BrO", "space_group": "P2_1", "property": "band gap", "method": {"name": "HSE06, without phonons or spin–orbit coupling, but for the values that name the coupling", "program": "dft", "known_error": ""}, "notes": ["HSE06's band edges were sought on its k-mesh, at points where the ground state's bands lie at or near their edges, and where its own levels pointed to a narrower gap. So a place that symmetry doesn't fix is usually taken from those bands, and is only rough.", "Coordinates of k are in the reciprocal axes of the conventional cell."], "values": {"band_gap_eV": 3.08, "gap_type": "indirect", "valence_top_at": "zone-boundary point k = (0.5, 0, 0)", "conduction_bottom_at": "near k = (0, 0.46, 0.42)", "least_direct_gap_eV": 3.17, "least_direct_gap_at": "zone-boundary point k = (0.5, 0, 0)", "band_gap_with_spin_orbit_eV": 3.08}, "structure": {"cell": {"a": 11.134, "b": 6.162, "c": 12.448, "beta": 113.11}, "sites": [["C", "2a", 0.0024, 0, 0.2799], ["C", "2a", 0.0091, 0.3655, 0.3528], ["C", "2a", 0.0429, 0.0301, 0.5979], ["C", "2a", 0.0643, 0.6729, 0.6932], ["C", "2a", 0.0838, 0.5759, 0.0572], ["C", "2a", 0.1294, 0.0202, 0.2898], ["C", "2a", 0.1379, 0.385, 0.3584], ["C", "2a", 0.1564, 0.9956, 0.5841], ["C", "2a", 0.1975, 0.2159, 0.3268], ["C", "2a", 0.1955, 0.6535, 0.696], ["C", "2a", 0.2251, 0.3257, 0.0202], ["C", "2a", 0.2273, 0.447, 0.9277], ["C", "2a", 0.2311, 0.8043, 0.6277], ["C", "2a", 0.2871, 0.4835, 0.7541], ["C", "2a", 0.2893, 0.368, 0.8561], ["C", "2a", 0.2912, 0.125, 0.0491], ["C", "2a", 0.339, 0.7618, 0.5978], ["C", "2a", 0.3594, 0.0522, 0.9855], ["C", "2a", 0.3625, 0.1724, 0.8899], ["C", "2a", 0.3861, 0.4333, 0.712], ["C", "2a", 0.4088, 0.5749, 0.6323], ["C", "2a", 0.4452, 0.1067, 0.8336], ["C", "2a", 0.4608, 0.2404, 0.7533], ["H", "2a", 0.0138, 0.676, 0.4357], ["H", "2a", 0.0112, 0.5675, 0.9674], ["H", "2a", 0.0462, 0.3458, 0.7467], ["H", "2a", 0.0348, 0.5852, 0.1176], ["H", "2a", 0.1448, 0.7199, 0.0671], ["H", "2a", 0.1774, 0.8826, 0.2695], ["H", "2a", 0.1904, 0.5345, 0.3933], ["H", "2a", 0.1917, 0.112, 0.5381], ["H", "2a", 0.1791, 0.6025, 0.9081], ["H", "2a", 0.2965, 0.2319, 0.3317], ["H", "2a", 0.2893, 0.035, 0.1233], ["H", "2a", 0.3613, 0.877, 0.5423], ["H", "2a", 0.4141, 0.9018, 0.0091], ["H", "2a", 0.4848, 0.5356, 0.6018], ["H", "2a", 0.4999, 0.9567, 0.86], ["O", "2a", 0.161, 0.3843, 0.088], ["Br", "2a", 0.4121, 0.6598, 0.3072]], "relaxed_in": "r²SCAN+rVV10", "starting_structure": "a measured one from the Crystallography Open Database"}, "ground_state": {"method": "r²SCAN+rVV10", "program": "dft", "energy_above_hull_meV_per_atom": 186, "band_gap_eV": 2.48, "magnetic_order": "none"}, "notes_on_the_results": {"notes": ["Spin–orbit coupling doesn't change the gap in r²SCAN on this structure, and so is taken not to change HSE06's."]}, "run_times": {"this_property": ["HSE06 single point with band energies (80 atoms, 12 k-points, bands at 7 k-points): 71 s on 32 vCPUs (Intel Xeon).", "r²SCAN single point, 2 runs (80 atoms): 13 s (12 k-points) and 27 s (54 k-points) on 16 vCPUs (Intel Xeon).", "r²SCAN single point with band energies, 3 runs (80 atoms, 12 k-points): from 18 s (bands at 38 k-points) to 37 s (bands at 48 k-points) on 16 vCPUs, summing to 77 s.", "r²SCAN+SOC single point with band energies (80 atoms, 12 k-points, with a search for the band edges over many further k-points): 6.2 min on 16 vCPUs (Intel Xeon).", "Together these used 2.8 vCPU-hours.", "Of these, the runs added for a study of the band edges with spin–orbit coupling (methods run: r²SCAN, r²SCAN+SOC) used 2.2 vCPU-hours.", "A calculation may also rest on runs that weren't added for it."]}}